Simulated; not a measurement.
{"formula": "Fr2RbNiF6", "space_group": "I4/mmm", "property": "effective masses", "method": {"name": "r²SCAN+U without spin–orbit coupling or phonons, as the bare bands' conductivity masses, averaged over each edge's carriers at 300 K", "program": "The DFT code and BoltzTraP2 26.3.1"}, "notes": ["A carrier's mass is the harmonic mean over directions.", "The distance to the next band is the least at one k-point, among the states within 0.1 eV of the edge.", "A density-of-states mass is that of one band with both spins which would hold as many carriers.", "The moments are held in their order, which a real crystal may have lost at 300 K. Another order, even of nearly the same energy, can halve or double a heavy mass.", "Values are capped at 50 mₑ. A heavier mass is only rough, and the interpolation's noise can make it far too light.", "These masses can depend strongly on the U, and with the same U two codes differed by a quarter in one of our tests. Real carriers in such a crystal may hop as small polarons, which are left out.", "Coordinates of k are in the reciprocal axes of the conventional cell.", "The remaining notes are on the crystal's structure and ground state.", "Nearly all the compounds of Fr from which the hull is built are copies of like elements' compounds, so a missing competing phase is likelier than usual.", "In our tests on five chlorides and bromides, the gap in r²SCAN with a U was up to 1.5 eV too narrow. We have tested no fluoride, whose gap may be several eV too narrow.", "r²SCAN+U can choose the wrong magnetic order, or give one to a crystal that really has none."], "caution": "Some of these results are doubtful; see the notes after them.", "values": {"electron_mass_mₑ": 4.9, "electron_masses_by_direction_mₑ": {"in the ab plane": 3.3, "along c": "over 50"}, "electron_density_of_states_mass_mₑ": 6.0, "effective_density_of_conduction_states_at_300_K_per_cm3": 3.7e+20, "conduction_bottom_at": "zone-boundary point k = (0.5, 0.5, 0)", "distance_to_the_next_conduction_band_of_its_spin_eV": 4.68, "distance_to_the_conduction_bottom_of_the_other_spin_eV": 1.51, "hole_mass_mₑ": 3.6, "hole_masses_by_direction_mₑ": {"in the ab plane": 27, "along c": 1.3}, "hole_density_of_states_mass_mₑ": 7.4, "effective_density_of_valence_states_at_300_K_per_cm3": 5.1e+20, "valence_top_at": "zone-boundary point k = (0.5, 0, 0.5)", "distance_to_the_next_valence_band_of_its_spin_eV": 0.78, "distance_to_the_valence_top_of_the_other_spin_eV": 0.72}, "structure": {"cell": {"a": 6.411, "c": 9.431}, "sites": [["Fr", "4d", 0, 0.5, 0.25], ["Rb", "2a", 0, 0, 0], ["Ni", "2b", 0, 0, 0.5], ["F", "4e", 0, 0, 0.2862], ["F", "8h", 0.2986, 0.2986, 0]], "relaxed_in": "r²SCAN+U (U = 2.4 eV on Ni)", "starting_structure": "a guess, made by putting other elements into another crystal's structure, with its cell estimated from like compounds, by learned potentials and a fit to DFT's volumes"}, "ground_state": {"method": "r²SCAN+U", "program": "dft", "energy_above_hull_meV_per_atom": 0, "magnetic_order": "ferromagnetic", "kind_of_order_is_decided_in_this_method": false}, "notes_on_the_results": {"notes": ["Electrons, whose edge lies at the zone-boundary point k = (0.5, 0.5, 0): 3.26 mₑ in the ab plane and 5500 along c, with a harmonic mean of 4.88. Their density-of-states mass, that of one band with both spins which would hold as many carriers as all their valleys do, is 5.97 mₑ. At the edge's own wavevector, the next band of its spin lies 6.54 eV higher. Among the states within 0.1 eV of the edge, that vertical distance falls to about 4.68 eV. The other spin's edge lies about 1.51 eV higher.", "The gap of these bands, 1.18 eV, is well under HSE06's, 3.06, but HSE06 can overstate the gaps of such compounds, so either may be the nearer.", "The remaining notes are on the crystal's structure and ground state.", "The magnetic order is undecided, since the lowest states are too close to rank with confidence."], "on_the_method": {"known_error": "We have no test on magnets or on bands as narrow as its electrons' and holes', whose masses depend strongly on the functional and the U, and whose real carriers often hop as small polarons."}}, "run_times": {"this_property": ["r²SCAN+U single point with band energies, 5 runs (10 atoms, 6×6×6 k-mesh, spin-polarised): from 13 s (bands at 40 k-points) to 46 s (bands at 243 k-points) on 16 vCPUs, summing to 2.4 min.", "BoltzTraP2, band interpolation and Boltzmann transport (10 atoms, 2 bands, 502 irreducible k-points): 4 s on 4 vCPUs (AMD EPYC).", "Together these used 38 vCPU-minutes."]}}